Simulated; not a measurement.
{"formula": "AgBr", "space_group": "Fm-3m", "property": "the gap in a hybrid whose exact exchange follows the crystal's screening at every distance", "method": {"name": "a range-separated dielectric-dependent hybrid, starting from the crystal as relaxed in r²SCAN", "program": "dft", "run_in": "DD-RSH-CAM with spin–orbit coupling", "in_general": "DD-RSH-CAM (Chen et al., 2018, Phys. Rev. Materials 2, 073803) has full exact exchange at short range, and at long range a share 1/ε∞, by r²SCAN. Elements beyond Ni bring spin–orbit coupling, except beside some lanthanides. Zero-point motion is omitted. On 37 semiconductors without O or Cu, at measured cells, its mean error was 0.16 eV, and plain HSE06's 0.22. Many oxides' gaps are 0.5 to 1 eV too wide. The DFT code gives the permittivity, the screening and the levels. Our own scripts fit the range, and find the band edges, taking levels between the k-mesh's points from a like hybrid of shorter range."}, "notes": ["The DFT code calculated the crystal as relaxed in r²SCAN, with no atom moved, and made its orbitals self-consistent in the dielectric-dependent hybrid DD-RSH-CAM. Here its share of exact exchange falls from 100% at short range to 19.1% at long range, and the rest is PBE's. The share is half way down when two electrons are 0.37 Å apart.", "The share at long range is the inverse of the electronic permittivity, which by perturbation theory in r²SCAN is 5.22."], "structure": {"cell": {"a": 5.785}, "sites": [["Ag", "4a", 0, 0, 0], ["Br", "4b", 0.5, 0.5, 0.5]], "relaxed_in": "r²SCAN", "starting_structure": "a measured one from the Crystallography Open Database"}, "values": {"band_gap_by_DD-RSH-CAM_in_eV": 2.9, "excess_of_the_least_direct_gap_over_the_band_gap_by_DD-RSH-CAM_in_eV": 1.4, "electronic_permittivity_by_r²SCAN": 5.22, "inverse_range_of_the_screening_in_Å⁻¹": 1.29}, "notes_on_the_results": {"notes": ["The inverse range, μ = 1.29 Å⁻¹, is fitted to the screening, as calculated at 180 wavevectors in the random-phase approximation on r²SCAN's bands.", "Band gap in DD-RSH-CAM, with spin–orbit coupling: 2.90 eV, indirect, from L to Γ. The least direct gap is 4.30 eV, at Γ. Without the coupling the band gap is 3.02 eV."]}, "run_times": {"this_calculation": ["r²SCAN DFPT permittivity and Born charges with their ground state (2 atoms, 6×6×6 k-mesh, 6×6×6 k-mesh for the field's response in a reduced basis): 14 s on 4 vCPUs (Intel Xeon).", "RPA@r²SCAN dielectric matrix at one q-point with its ground state (2 atoms, 2×2×2 k-mesh, 435 empty bands, 150 eV screening cutoff): 3 s on 4 vCPUs (Intel Xeon).", "DD-RSH-CAM single point (2 atoms, 7×7×7 k-mesh): 6 s on 16 vCPUs (Intel Xeon).", "DD-RSH-CAM's screened stand-in single point with band energies (2 atoms, 7×7×7 k-mesh, bands at 2 k-points): 9 s on 16 vCPUs (Intel Xeon).", "r²SCAN+SOC single point with band energies (2 atoms, 5×5×5 k-mesh, with a search for the band edges over many further k-points): 7 s on 4 vCPUs (Intel Xeon).", "DD-RSH-CAM+SOC single point (2 atoms, 7×7×7 k-mesh): 46 s on 16 vCPUs (Intel Xeon).", "DD-RSH-CAM's screened stand-in+SOC single point with band energies (2 atoms, 7×7×7 k-mesh, bands at 1 k-point): 57 s on 16 vCPUs (Intel Xeon).", "Together these used 33 vCPU-minutes."]}}